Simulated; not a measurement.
{"formula": "BaSr2CaTe4", "space_group": "P2/m", "property": "relaxed structure and formation energy", "method": {"name": "r²SCAN+rVV10", "program": "dft", "known_error": "On compounds with a large volume per atom in our tests, it missed measured formation enthalpies by 0.06 eV per atom and volumes by 1.7% on average. Its competing phases and elements may have used one too. Put on one zero, their energies agreed within 0.13 meV per atom in nine of ten, but about one magnetic run in fifty ended in another state."}, "notes": ["A learned potential took the relaxation's first steps, and DFT finished it. No distortion of lower symmetry was looked for, except any that an order of spins or orbitals brings, so the crystal may be unstable against one.", "The values with spin–orbit coupling rest on a further run, with no atom moved. All the others leave it out.", "The hull is built from a list of measured and predicted phases of these elements, in the same method. Most of those were relaxed by a learned potential and then loosely by DFT, which in a few left the potential's cell as it was.", "A label such as Sr1 counts that element's sites, in the structure's order.", "The formation energy is relative to bcc Ba, fcc Sr (ferromagnetic in r²SCAN+rVV10, unlike the real metal; the moments lower that metal by about 8 meV per Sr atom), fcc Ca and trigonal Te.", "Our list of phases has no other structure of this formula, so none was compared.", "The gap in r²SCAN+rVV10 is typically 20 to 30% too narrow, by our tests.", "With spin–orbit coupling a gap in r²SCAN+rVV10 is usually too narrow, so it needn't be nearer the real one than the gap without."], "values": {"formation_energy_eV_per_atom": -2.001, "energy_above_hull_meV_per_atom": 29, "cohesive_energy_eV_per_atom": 4.29, "band_gap_eV": 1.95, "gap_is_direct": true, "least_direct_gap_eV": 1.95, "density_g_per_cm3": 4.79, "volume_Å3_per_atom": 37.38, "magnetic_order": "none", "formation_energy_with_spin_orbit_eV_per_atom": -1.993, "band_gap_with_spin_orbit_eV": 1.68, "least_direct_gap_with_spin_orbit_eV": 1.68, "dimensions_of_bonding": 3, "is_polar": false, "nearest_neighbours_Å": {"Sr–Te": 3.28, "Ca–Te": 3.29, "Ba–Te": 3.4}, "neighbours": {"Ba": "6 Te at 3.40 Å [BaTe₆ octahedron]", "Sr1": "6 Te at 3.40 Å [SrTe₆ octahedron]", "Sr2": "6 Te (4 at 3.28 and 2 at 3.29 Å) [SrTe₆ octahedron]", "Ca": "6 Te at 3.29 Å [CaTe₆ octahedron]", "Te1": "3 Sr (1 at 3.29 and 2 at 3.40 Å), 2 Ca at 3.29 Å and 1 Ba at 3.40 Å", "Te2": "3 Sr (2 at 3.28 and 1 at 3.40 Å), 1 Ca at 3.29 Å and 2 Ba at 3.40 Å"}, "lowest_mixture_of_other_formulas": [{"formula": "SrTe", "space_group": "Fm-3m", "share_of_atoms": 0.5, "formation_energy_eV_per_atom": -2.04, "structure_is_from": "the Materials Project"}, {"formula": "BaTe", "space_group": "Fm-3m", "share_of_atoms": 0.25, "formation_energy_eV_per_atom": -2.114, "structure_is_from": "the Materials Project"}, {"formula": "CaTe", "space_group": "Fm-3m", "share_of_atoms": 0.25, "formation_energy_eV_per_atom": -1.927, "structure_is_from": "the Materials Project"}], "energy_above_that_mixture_meV_per_atom": 29}, "structure": {"cell": {"a": 8.187, "b": 4.727, "c": 8.194, "beta": 109.44}, "sites": [["Ba", "1a", 0, 0, 0], ["Sr", "1e", 0.5, 0.5, 0], ["Sr", "1g", 0.5, 0, 0.5], ["Ca", "1f", 0, 0.5, 0.5], ["Te", "2m", 0.2461, 0, 0.7374], ["Te", "2n", 0.2547, 0.5, 0.2632]], "relaxed_in": "r²SCAN+rVV10", "before_relaxation": {"source": "a calculated one from the Alexandria database", "space_group": "P2/m", "cell": {"a": 8.263, "b": 4.771, "c": 8.266, "beta": 109.46}, "sites": [["Ba", "1a", 0, 0, 0], ["Sr", "1e", 0.5, 0.5, 0], ["Sr", "1g", 0.5, 0, 0.5], ["Ca", "1f", 0, 0.5, 0.5], ["Te", "2m", 0.246, 0, 0.737], ["Te", "2n", 0.2552, 0.5, 0.2635]]}}, "notes_on_the_results": {"notes": ["Through its 6 Te, Ba shares edges with 2 Ba, 6 Sr and 4 Ca, and corners with 6 Sr. Through its 6 Te, Sr1 shares edges with 4 Ba, 6 Sr and 2 Ca, and corners with 6 Ca. Through its 6 Te, Sr2 shares edges with 2 Ba, 6 Sr and 4 Ca, and corners with 6 Ba. Through its 6 Te, Ca shares edges with 4 Ba, 6 Sr and 2 Ca, and corners with 6 Sr.", "No moments survive from a start with parallel spins.", "The band gap is direct, at Γ."]}, "run_times": {"relaxation_and_ground_state": ["The learned potential PET-MAD, first guess at the structure, which DFT may not use (8 atoms): 12 s on 4 vCPUs (Intel Xeon).", "r²SCAN+rVV10 single point, 2 runs (8 atoms): 8 s (24 k-points) and 17 s (32 k-points, spin-polarised) on 4 vCPUs (AMD EPYC).", "r²SCAN+rVV10 relaxation (8 atoms, 32 k-points, 4 steps): 20 s on 4 vCPUs (AMD EPYC).", "r²SCAN+rVV10 relaxation (8 atoms, 120 k-points, 2 steps): 12 s on 16 vCPUs (AMD EPYC).", "r²SCAN+rVV10 single point with band energies (8 atoms, 32 k-points, bands at 88 k-points): 7 s on 16 vCPUs (AMD EPYC).", "r²SCAN+rVV10 single point with band energies (8 atoms, 32 k-points, bands at 20 k-points): 13 s on 4 vCPUs (AMD EPYC).", "r²SCAN+rVV10+SOC single point with band energies, 2 runs (8 atoms, 24 k-points): 16 s (bands at 13 k-points) and 20 s (with a search for the band edges over many further k-points) on 16 vCPUs.", "Together these used 19 vCPU-minutes."]}}